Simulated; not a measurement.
{"formula": "In2Te5", "space_group": "Cc", "property": "point defect", "of": {"defect": "In vacancy", "site": ["In", "4a", 0.0111, 0.3845, 0.1692]}, "method": {"name": "HSE06 supercell at one k-point, with the atoms relaxed from where r²SCAN+rVV10 left them after a search in PBEsol, and corrected for its size, with r²SCAN+rVV10's changes of energy in a larger supercell of 112 atoms", "program": "VASP 6.6.1, with our DFT code for the band gap and the permittivities, and pydefect 0.10.1 for the correction", "known_error": "This sort of defect wasn't checked systematically, but donors' levels deeper than 0.1 eV were 0.3 eV from measured ones on average, and anion vacancies' 0.5 eV; those tests had no larger supercell and no relaxation in the hybrid."}, "notes": ["The remaining notes are on the crystal's structure and ground state.", "Without spin–orbit coupling, a narrow gap in r²SCAN+rVV10 of a compound of Sb, Te, Hg or Tl can be too wide as well as too narrow."], "caution": "Some of these results are doubtful; see the notes after them.", "values": {"host_band_gap_eV": 1.53, "stable_charges": null, "transition_levels": [{"charges": "+3/+1", "above_valence_band_eV": null, "below_conduction_band_eV": null}, {"charges": "+1/-1", "above_valence_band_eV": null, "below_conduction_band_eV": null}]}, "structure": {"cell": {"a": 4.333, "b": 16.617, "c": 13.64, "beta": 91.17}, "sites": [["In", "4a", 0, 0.0026, 0], ["In", "4a", 0.0111, 0.3845, 0.1692], ["Te", "4a", 0.0116, 0.0102, 0.7115], ["Te", "4a", 0.024, 0.3065, 0.5897], ["Te", "4a", 0.4674, 0.3408, 0.4366], ["Te", "4a", 0.4879, 0.2701, 0.7404], ["Te", "4a", 0.4957, 0.1026, 0.458]], "relaxed_in": "r²SCAN+rVV10", "starting_structure": "a calculated one from the Materials Project"}, "ground_state": {"method": "r²SCAN+rVV10", "program": "our DFT code", "energy_above_hull_meV_per_atom": 0, "magnetic_order": "none"}, "notes_on_the_results": {"notes": ["Charges from +3 to −1 were calculated, in a supercell of 56 atoms whose images lie 10.5 Å apart. There, at one mean-value k-point, away from Γ, VASP relaxed 44 defect structures with PBEsol, and then, with r²SCAN+rVV10, the best at each charge that the defect held. A relaxation stops, often at its first step in the second functional, once it is predicted to gain under 4 meV more in the first or 8 meV in the second, and that gain is counted. One that runs out of steps may have up to 50 meV left. The size correction (after Kumagai and Oba) uses a static permittivity taken as 12 to 103 by axis. In our DFT code's perturbation theory with r²SCAN a polar vibration is too near zero in frequency to fix the permittivity, and that vibration is taken as real and very soft. Each of two sites of In had its own search through the charges. The numbers here are for the site In2, on which the defect costs least in r²SCAN+rVV10, to within 0.1 eV, in mid-gap.", "VASP then relaxed the perfect cell and five of the defect's structures in HSE06, on the same lattice but without dispersion forces. The perfect cell's atoms moved by up to 0.10 Å, which gained 0.22 eV, and the defect's structures were given the same moves beforehand. The valence-band top is the perfect cell's highest level, moved by r²SCAN's step from its k-point to the true top. The gap of 1.53 eV is HSE06's by our DFT code on r²SCAN's structure, plus the 0.20 eV by which relaxing widened it at the cell's k-point. These values leave out spin–orbit coupling, which narrows the ground state's gap by 0.09 eV.", "With r²SCAN+rVV10, VASP also relaxed the states that are stable or nearly so in a larger supercell, of 112 atoms whose images lie 16.6 Å apart, and corrected them likewise. That changed their energies by +0.35 eV at +3, +0.21 eV at +2, +0.19 eV at +1 and +0.08 eV at −1. HSE06 wasn't run in that cell, and its energies at those charges are given the same changes.", "As the Fermi level rises through the gap, the defect's charge seems to go from +3 to +1, then −1. (+3/+1) isn't settled, and came out 0.09 eV above the valence-band top and 1.43 eV below the conduction-band bottom. It takes more than one electron at once, but there the charge +2 lies 0.09 eV higher, so near that a negative U isn't shown. (+1/−1) isn't settled: at a charge of 0, the search for a trapped hole found only one that has at most a quarter of its orbital on any one atom, and whose depth this method can't give. Such a carrier can still be a small polaron that one atom shares with its neighbours. By r²SCAN or r²SCAN+rVV10, with the self-interaction taken out, most that we examined had over two thirds of their orbital on seven atoms. Whatever that state's energy, the charges +1 and −1 cross 0.67 eV above the valence-band top and 0.86 eV below the conduction-band bottom, so the acceptor level is at least that deep. The charge of +1 may not be stable at all, since the state at a charge of 0 may lie lower.", "Counting from the valence-band top, the study from r²SCAN+rVV10's energies, in HSE06's gap of 1.33 eV on r²SCAN's structure, has (+1/−1) unsettled at 0.55 eV. Not all of that study's levels are settled.", "At a charge of +1, one Te atom nearby moves 2.8 Å, into the empty site, and then has 4 Te at 2.84 to 3.27 Å. At a charge of −1, one Te atom nearby moves 1.6 Å towards the site, and then has 2 Te at 2.77 Å. At a charge of +3, one Te atom nearby moves 2.7 Å, into the empty site, and then has 3 Te at 2.76 to 3.25 Å.", "The defect's own relaxation in HSE06 gained 0.14 eV at +3, 0.18 eV at +2, 0.16 eV at +1 and 0.08 eV at −1.", "The following capture's numbers are only for information, and aren't settled, since one of its two states isn't counted as stable. At a charge of +3 the defect can capture an electron from the conduction-band bottom, which frees 1.34 eV. The atoms then rearrange, by 25.9 amu^½ Å in mass-weighted distance, and give 0.70 eV to phonons, so the emission peaks at 0.64 eV. Of that relaxation, 0.21 eV is the correction for the cell's size, mostly for the ions' polarisation beyond it. The motion and its forces are only those within the cell. An atom moves by 1.5 Å or more, so that distance is too long if a like site lies nearer. By the forces that set off that motion, the phonons' mean energy is 11 meV, and so the Huang–Rhys factor is 64. That makes the band 0.21 eV wide at half its height in the cold, and 0.45 eV at 300 K. The two states' parabolas cross 0.14 eV up, which is the classical barrier to capture without light. Any error in HSE06's gap passes into these energies. This capture is at the level (+3/+2), 0.19 eV above the valence-band top and 1.34 eV below the conduction-band bottom. That isn't among the levels above, since the state at a charge of +2 misses being stable by 0.09 eV where it comes nearest. In that state, with one unpaired electron and 45% of the atoms' spin on two Te, one Te atom nearby moves 2.6 Å, into the empty site, and then has 4 Te at 2.84 to 3.26 Å.", "At a charge of +3 and +1 at least one starting structure didn't settle, or rearranged the whole cell, and is left out. That near the valence-band top, and at so high a charge, (+3/+1) may not lie in the gap at all, given the error of the correction for the cell's size.", "The levels on the other site are only for information, and are from r²SCAN+rVV10's energies in the first supercell, counted from HSE06's valence-band top. On In1 it costs 0.07 eV more in mid-gap, and has (+3/+2) at 0.37 eV; (+2/+1) at 0.42 eV; (+1/0) at 0.44 eV; (0/−1) at 0.50 eV; (−1/−3) unsettled at 0.63 eV. So a lower state on another site may have been missed.", "These further numbers aren't settled. A state at a charge of 0 isn't counted, since a carrier is held only weakly or loosely, and a distortion that wasn't calculated might trap it. If it is counted, then by HSE06's own states, at +3, +2, +1, 0 and −1, the metastable (0/−1) lies 0.37 eV above the valence-band top, and the uncounted state at a charge of 0 misses being stable by 0.30 eV.", "At a charge of +1 and +3 it has in effect become Te on In's site beside a vacancy of Te. No barrier to that change was calculated, so a plain vacancy may persist, with other levels. Only the nearest neighbours are listed, so longer bonds may be left out. An element's sites are numbered in the order in which the structure lists them."]}, "run_times": {"this_property": ["Our DFT code, r²SCAN single point (14 atoms, 24 k-points): 15 s on 4 vCPUs (AMD EPYC).", "Our DFT code, r²SCAN single point (14 atoms, 96 k-points): 16 s on 16 vCPUs (AMD EPYC).", "Our DFT code, r²SCAN single point with band energies, 3 runs (14 atoms, 24 k-points): from 15 s (bands at 51 k-points) to 18 s (bands at 67 k-points) on 16 vCPUs (AMD EPYC), summing to 50 s.", "Our DFT code, r²SCAN single point with band energies (14 atoms, 45 k-points, bands at 4 k-points): 29 s on 4 vCPUs (AMD EPYC).", "Our DFT code, HSE06 single point with band energies (14 atoms, 45 k-points, bands at 8 k-points): 6.6 min on 32 vCPUs (AMD EPYC).", "Our DFT code, r²SCAN DFPT Γ-point phonons, permittivity and Born charges with their ground state (14 atoms, 81 k-points, 300-point k-mesh for the density and further k-points of its own for the field's response): 8.6 min on 16 vCPUs (AMD EPYC).", "Our DFT code, r²SCAN DFPT Γ-point phonons with their ground state (14 atoms, 180 k-points): 6.0 min on 16 vCPUs (AMD EPYC).", "pydefect, finite-size charge corrections, 64 runs: 2 to 6 s each on 4 vCPUs, summing to 3.2 min.", "Its runs, timed or not, include those on the perfect crystal, and the semilocal search for the defect's structures."]}}